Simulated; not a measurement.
{"formula": "HfNi2Ga5", "space_group": "I4/mmm", "property": "plasma frequency and Fermi velocity", "method": {"name": "r²SCAN", "program": "The DFT code and BoltzTraP2 26.3.1", "known_error": "In our tests on 28 metals, its plasma frequencies missed the measured ones by 13% in the median and were mostly too high, most of all in the magnets Fe and FeSn, at 1.7 and 2.6 times the measured."}, "notes": ["BoltzTraP2 interpolated the bands from 161 irreducible k-points. The sums over the Fermi surface are at 300 K, without spin–orbit coupling. The plasma frequency is Drude's, unscreened. All electrons are taken to have one mean free path λ, which isn't calculated. Correlations that make electrons heavier are left out."], "values": {"plasma_frequency_eV": 4.55, "rms_fermi_velocity_1e5_m_per_s": 6.16, "resistivity_times_mean_free_path_1e-16_ohm_m2": 15.3, "lowest_plasma_frequency_eV": 3.5, "highest_plasma_frequency_eV": 4.99, "resistivity_times_mean_free_path_along_best_axis_1e-16_ohm_m2": 12.9, "resistivity_times_mean_free_path_along_worst_axis_1e-16_ohm_m2": 24.6}, "structure": {"cell": {"a": 3.961, "c": 14.601}, "sites": [["Hf", "2a", 0, 0, 0], ["Ni", "4e", 0, 0, 0.238], ["Ga", "2b", 0, 0, 0.5], ["Ga", "8g", 0, 0.5, 0.1462]], "relaxed_in": "r²SCAN", "starting_structure": "a calculated one from the Alexandria database"}, "ground_state": {"method": "r²SCAN", "program": "dft", "energy_above_hull_meV_per_atom": 46, "magnetic_order": "none"}, "notes_on_the_results": {"notes": ["The plasma frequency is 4.99 eV in the ab plane and 3.50 along c, with a root mean square of 4.55. On their own k-mesh, these sums have 0.30 states per eV and atom at the Fermi level.", "The resistivity times λ is 12.9 × 10⁻¹⁶ Ω m² in the ab plane and 24.6 along c, with a harmonic mean of 15.3."]}, "run_times": {"this_property": ["r²SCAN single point with band energies, 2 runs (8 atoms, 400 k-points): 14 s (bands at 87 k-points) and 19 s (bands at 161 k-points) on 4 vCPUs (AMD EPYC).", "r²SCAN single point with band energies (8 atoms, 400 k-points, bands at 320 k-points): 12 s on 16 vCPUs (AMD EPYC).", "BoltzTraP2, band interpolation and Boltzmann transport, 2 runs (8 atoms, 4 bands): 7 s (87 irreducible k-points) and 8 s (161 irreducible k-points) on 4 vCPUs (AMD EPYC).", "Together these used 6.4 vCPU-minutes."]}}